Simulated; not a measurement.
{"series": "Core levels of the products of the adsorption of the compounds SiX4 on bare Mo(110)", "what_changes": "the ligands", "about": "These values are gathered from the members' own records, and the series may have further members that aren't given here. A pair of members is compared in the methods that have both. The methods disagree on it if two put it in opposite orders, each by more than any stated margin, and it's otherwise too close to tell if one is within that margin. Signs are counted likewise. A percentage is null where the mean size is within the margin. Agreement between methods doesn't show that they're right.", "quantities": [{"quantity": "Si 2p3/2 binding energy from the Fermi level, in eV", "methods_and_checks": ["Plane-wave PAW DFT in VASP 6.6.1, as the difference of total energies with and without a core hole, corrected on a surface for the hole's periodic images. Each functional takes the same structure, which r²SCAN+rVV10 in our DFT code relaxed, mostly from a learned potential's proposal. Each element's binding energies are tied to one measured line, so the functionals' agreement on their size shows little, and it's their changes between members that test them. The runs have a frozen core, and on our test molecules r²SCAN's 2p shifts of Al, Si, P and S were on average 6 to 7% larger than all-electron PySCF's, by up to 0.6 eV, and some metals' were off by as large a share or more. A small shift whose initial- and final-state parts nearly cancel can be off by a larger one. A member with unlike atoms of an element gives the sort that its note names. Unless the quantity names an element, that atom can be of another element from one member to the next, as the one that binds comes first. Outside metals each face has its own zero, its vacuum level, so a change of binding energy between faces includes that of their potentials, and spectra wouldn't show it as it stands. Members can differ in their site and coverage, and their own records have the known errors."], "members": [{"member": "SiH4", "note": "2p3/2 of Si in SiH, bonded to H, and to 4 Mo of the surface; its sort is unchecked against measurements", "r²SCAN": 98.9, "RPBE": 98.99, "PBEsol": 99.1}, {"member": "SiF4", "note": "2p3/2 of Si in F3Si, bonded to 3 F, and to Mo of the surface; its sort is unchecked against measurements", "r²SCAN": 101.82, "RPBE": 101.74, "PBEsol": 101.72}, {"member": "SiCl4", "note": "2p3/2 of Si in ClSi, bonded to Cl, and to 4 Mo of the surface; its sort is unchecked against measurements", "r²SCAN": 99.11, "RPBE": 99.19, "PBEsol": 99.33}, {"member": "SiBr4", "note": "2p3/2 of Si in BrSi, bonded to Br, and to 4 Mo of the surface; its sort is unchecked against measurements", "r²SCAN": 99.03, "RPBE": 99.1, "PBEsol": 99.25}, {"member": "SiI4", "note": "2p3/2 of Si, bonded to 4 Mo of the surface; its sort is unchecked against measurements", "r²SCAN": 98.1, "RPBE": 98.28, "PBEsol": 98.47}], "agreement": {"margin": 0.1, "all methods": {"on_each_member's_sign": {"agree": 5, "disagree": 0}, "on_each_pair's_order": {"agree": 9, "disagree": 0, "too_close_to_tell": 1}}, "RPBE against r²SCAN": {"on_each_member's_sign": {"agree": 5, "disagree": 0}, "on_each_pair's_order": {"agree": 9, "disagree": 0, "too_close_to_tell": 1}, "mean_difference": 0.068, "mean_absolute_difference_as_percent_of_the_mean_size": 0.1, "mean_absolute_difference_in_changes_between_members_as_percent_of_their_mean_size": 7.1}, "PBEsol against r²SCAN": {"on_each_member's_sign": {"agree": 5, "disagree": 0}, "on_each_pair's_order": {"agree": 9, "disagree": 0, "too_close_to_tell": 1}, "mean_difference": 0.182, "mean_absolute_difference_as_percent_of_the_mean_size": 0.2, "mean_absolute_difference_in_changes_between_members_as_percent_of_their_mean_size": 12.5}}}, {"quantity": "shift of the named atom's line from the free molecule's, in eV", "methods_and_checks": ["Plane-wave PAW DFT in VASP 6.6.1, as the difference of total energies with and without a core hole, corrected on a surface for the hole's periodic images. Each functional takes the same structure, which r²SCAN+rVV10 in our DFT code relaxed, mostly from a learned potential's proposal. Each element's binding energies are tied to one measured line, so the functionals' agreement on their size shows little, and it's their changes between members that test them. The runs have a frozen core, and on our test molecules r²SCAN's 2p shifts of Al, Si, P and S were on average 6 to 7% larger than all-electron PySCF's, by up to 0.6 eV, and some metals' were off by as large a share or more. A small shift whose initial- and final-state parts nearly cancel can be off by a larger one. A member with unlike atoms of an element gives the sort that its note names. Unless the quantity names an element, that atom can be of another element from one member to the next, as the one that binds comes first. Outside metals each face has its own zero, its vacuum level, so a change of binding energy between faces includes that of their potentials, and spectra wouldn't show it as it stands. Members can differ in their site and coverage, and their own records have the known errors."], "members": [{"member": "SiH4", "note": "2p3/2 of Si in SiH, bonded to H, and to 4 Mo of the surface; counted from free SiH4's Si bonded to 4 H; its sort is unchecked against measurements", "r²SCAN": -3.56, "RPBE": -3.66, "PBEsol": -3.25}, {"member": "SiF4", "note": "2p3/2 of Si in F3Si, bonded to 3 F, and to Mo of the surface; counted from free SiF4's Si bonded to 4 F; its sort is unchecked against measurements", "r²SCAN": -5.42, "RPBE": -5.36, "PBEsol": -5.13}, {"member": "SiCl4", "note": "2p3/2 of Si in ClSi, bonded to Cl, and to 4 Mo of the surface; counted from free SiCl4's Si bonded to 4 Cl; its sort is unchecked against measurements", "r²SCAN": -6.46, "RPBE": -6.28, "PBEsol": -5.92}, {"member": "SiBr4", "note": "2p3/2 of Si in BrSi, bonded to Br, and to 4 Mo of the surface; counted from free SiBr4's Si bonded to 4 Br; its sort is unchecked against measurements", "r²SCAN": -5.99, "RPBE": -5.78, "PBEsol": -5.49}, {"member": "SiI4", "note": "2p3/2 of Si, bonded to 4 Mo of the surface; counted from free SiI4's Si bonded to 4 I; its sort is unchecked against measurements", "r²SCAN": -6.06, "RPBE": -5.79, "PBEsol": -5.5}], "agreement": {"margin": 0.1, "all methods": {"on_each_member's_sign": {"agree": 5, "disagree": 0}, "on_each_pair's_order": {"agree": 9, "disagree": 0, "too_close_to_tell": 1}}, "RPBE against r²SCAN": {"on_each_member's_sign": {"agree": 5, "disagree": 0}, "on_each_pair's_order": {"agree": 9, "disagree": 0, "too_close_to_tell": 1}, "mean_difference": 0.124, "mean_absolute_difference_as_percent_of_the_mean_size": 3.0, "mean_absolute_difference_in_changes_between_members_as_percent_of_their_mean_size": 13.8}, "PBEsol against r²SCAN": {"on_each_member's_sign": {"agree": 5, "disagree": 0}, "on_each_pair's_order": {"agree": 9, "disagree": 0, "too_close_to_tell": 1}, "mean_difference": 0.44, "mean_absolute_difference_as_percent_of_the_mean_size": 8.0, "mean_absolute_difference_in_changes_between_members_as_percent_of_their_mean_size": 12.0}}}, {"quantity": "shift from the substrate's own line, of a surface atom that the species has changed, in eV", "methods_and_checks": ["Plane-wave PAW DFT in VASP 6.6.1, as the difference of total energies with and without a core hole, corrected on a surface for the hole's periodic images. Each functional takes the same structure, which r²SCAN+rVV10 in our DFT code relaxed, mostly from a learned potential's proposal. Each element's binding energies are tied to one measured line, so the functionals' agreement on their size shows little, and it's their changes between members that test them. The runs have a frozen core, and on our test molecules r²SCAN's 2p shifts of Al, Si, P and S were on average 6 to 7% larger than all-electron PySCF's, by up to 0.6 eV, and some metals' were off by as large a share or more. A small shift whose initial- and final-state parts nearly cancel can be off by a larger one. A member with unlike atoms of an element gives the sort that its note names. Unless the quantity names an element, that atom can be of another element from one member to the next, as the one that binds comes first. Outside metals each face has its own zero, its vacuum level, so a change of binding energy between faces includes that of their potentials, and spectra wouldn't show it as it stands. Members can differ in their site and coverage, and their own records have the known errors."], "members": [{"member": "SiH4", "note": "3d5/2 of surface Mo bonded to H and 10 Mo, and to Si of the species; its sort is unchecked against measurements", "r²SCAN": -0.2, "RPBE": -0.21, "PBEsol": -0.23}, {"member": "SiF4", "note": "3d5/2 of surface Mo bonded to 10 Mo, and to F of the species; its sort is unchecked against measurements", "r²SCAN": -0.05, "RPBE": -0.08, "PBEsol": -0.07}, {"member": "SiCl4", "note": "3d5/2 of surface Mo bonded to 10 Mo, and to Si of the species; its sort is unchecked against measurements", "r²SCAN": -0.36, "RPBE": -0.36, "PBEsol": -0.36}, {"member": "SiBr4", "note": "3d5/2 of surface Mo bonded to 10 Mo, and to Si of the species; its sort is unchecked against measurements", "r²SCAN": -0.32, "RPBE": -0.33, "PBEsol": -0.34}, {"member": "SiI4", "note": "3d5/2 of surface Mo bonded to 10 Mo, and to Si and I of the species; its sort is unchecked against measurements", "r²SCAN": -0.13, "RPBE": -0.15, "PBEsol": -0.15}], "agreement": {"margin": 0.1, "all methods": {"on_each_member's_sign": {"agree": 4, "disagree": 0, "too_close_to_tell": 1}, "on_each_pair's_order": {"agree": 7, "disagree": 0, "too_close_to_tell": 3}}, "RPBE against r²SCAN": {"on_each_member's_sign": {"agree": 4, "disagree": 0, "too_close_to_tell": 1}, "on_each_pair's_order": {"agree": 7, "disagree": 0, "too_close_to_tell": 3}, "mean_difference": -0.014, "mean_absolute_difference_as_percent_of_the_mean_size": 6.6, "mean_absolute_difference_in_changes_between_members_as_percent_of_their_mean_size": 8.6}, "PBEsol against r²SCAN": {"on_each_member's_sign": {"agree": 4, "disagree": 0, "too_close_to_tell": 1}, "on_each_pair's_order": {"agree": 7, "disagree": 0, "too_close_to_tell": 3}, "mean_difference": -0.018, "mean_absolute_difference_as_percent_of_the_mean_size": 8.5, "mean_absolute_difference_in_changes_between_members_as_percent_of_their_mean_size": 7.4}}}]}